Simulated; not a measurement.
{"formula": "Tl2SeO4", "space_group": "Pnma", "property": "relaxed structure and ground state", "method": {"name": "LAK", "program": "VASP 6.6.1", "in_general": "The crystal is relaxed with density functional theory in VASP, a plane-wave PAW code, using LAK, a meta-GGA functional, with spin. DFT starts from a learned potential's guess (PET-MAD or PET-OMat) where that lies near the starting structure, and from the starting structure too where the guess goes far. A few collinear magnetic orders are tried wherever a moment survives, and the relaxation keeps the starting symmetry unless such an order lowers it. All this is at 0 K, for perfectly ordered crystals, without zero-point energy, spin–orbit coupling, a Hubbard U or long-range dispersion forces. VASP gives the energies, forces and stresses, and our own optimiser moves the atoms and the cell, with the stress corrected for the finite cutoff.", "caveats": ["Spin–orbit coupling, which is left out, may narrow this gap. In our tests on 202 insulators with thallium, pooled over methods from PBE and r²SCAN to hybrids and G₀W₀, it took 0.15 eV off the gap in the median, and up to 1.0."]}, "caution": "Some of these results are doubtful; see the notes after them.", "structure": {"cell": {"a": 8.076, "b": 6.085, "c": 11.074}, "sites": [["Tl", "4c", 0.0012, 0.25, 0.2165], ["Tl", "4c", 0.3267, 0.25, 0.9222], ["Se", "4c", 0.2935, 0.25, 0.5762], ["O", "4c", 0.2204, 0.25, 0.4357], ["O", "4c", 0.4982, 0.25, 0.5753], ["O", "8d", 0.224, 0.0258, 0.6448]], "relaxed_in": "LAK", "starting_structure": "a measured one from the Crystallography Open Database", "before_relaxation": {"space_group": "Pnma", "cell": {"a": 7.938, "b": 6.084, "c": 10.965}, "sites": [["Tl", "4c", 0.0017, 0.25, 0.2162], ["Tl", "4c", 0.3283, 0.25, 0.9164], ["Se", "4c", 0.2915, 0.25, 0.5784], ["O", "4c", 0.218, 0.25, 0.4399], ["O", "4c", 0.495, 0.25, 0.5768], ["O", "8d", 0.2202, 0.032, 0.6448]]}}, "values": {"volume_Å3_per_atom": 19.43, "density_g_per_cm3": 6.73, "formation_energy_eV_per_atom": -1.028, "band_gap_eV": 3.93, "least_direct_gap_eV": 4.0, "magnetic_order": "none"}, "measured": ["Measured at 30 K: a = 7.938 Å, b = 6.084 Å and c = 10.965 Å (Journal of Solid State Chemistry 177, 1127, 2004; COD 1533173). The relaxed volume is 2.8% larger. In the measured cell, the relaxed fractional coordinates put every atom within 0.07 Å of its measured place."], "notes_on_the_results": {"notes": ["Relaxed Tl₂SeO₄: space group Pnma, 28 atoms in the primitive cell, 19.43 Å³ per atom, 6.73 g/cm³", "Neighbours: Tl1 has 7 O at 2.83 to 3.23 Å [2 more O at 3.42 Å]. Tl2 has 5 O (1 at 2.65, 2 at 3.01 and 2 at 3.07 Å) [5 more O at 3.46 to 3.56 Å]. Se has 4 O (1 at 1.65 and 3 at 1.66 Å) [SeO₄ tetrahedron]. O1 has 1 Se at 1.66 Å and 4 Tl (1 at 2.83, 1 at 3.00 and 2 at 3.07 Å). O2 has 1 Se at 1.65 Å and 2 Tl at 2.65 and 3.23 Å. O3 has 1 Se at 1.66 Å and 3 Tl (1 at 2.89, 1 at 2.91 and 1 at 3.01 Å).", "DFT ends in this structure from the starting structure. From a learned potential's guess it ends with 20 of the 28 atoms over 0.15 Å from their places here, by up to 0.38 Å for O, in a cell that is strained by up to 3%. That is 7 meV lower for all 28 atoms together, though on another k-mesh.", "Formation energy: −1.028 eV per atom, from hcp Tl (space group P6_3/mmc), trigonal Se (space group P3_121) and O₂ molecules.", "Magnetism: no moments survive from a start with parallel spins.", "Band gap (LAK): 3.93 eV, indirect, from a point near k = (0, 0.25, 0) to a point near k = (0.49, 0.31, 0). The least direct gap is 4.00 eV, at a point near k = (0.35, 0, 0). Spin–orbit coupling, which is left out, may narrow this gap. In our tests on 202 insulators with thallium, pooled over methods from PBE and r²SCAN to hybrids and G₀W₀, it took 0.15 eV off the gap in the median, and up to 1.0. Here k is in the reciprocal axes of the conventional cell."]}, "run_times": {"this_calculation": ["The learned potential PET-MAD, first guess at the structure, which DFT may not use (28 atoms): 12 s on 4 vCPUs (AMD EPYC).", "VASP, LAK single point, 2 runs (28 atoms, 12 k-points, spin-polarised, light settings): 17 min each on 4 vCPUs (AMD EPYC).", "The learned potential PET-OMat, finite-difference Hessian to precondition DFT's relaxation, 5 runs (28 atoms): 9 to 14 s each on 4 vCPUs (AMD EPYC), summing to 59 s.", "VASP, LAK relaxation, 5 runs (28 atoms): from 9.3 min (8 k-points, 5 steps) to 28 min (12 k-points, 10 steps) on 16 vCPUs, summing to 72 min.", "VASP, LAK single point with band energies (28 atoms, 16 k-points, bands at 103 k-points): 24 min on 16 vCPUs (Intel Xeon).", "Together these used 28 vCPU-hours."]}}